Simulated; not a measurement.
{"formula": "TiV5Pd2", "space_group": "P-4m2", "property": "orbital make-up of the electronic states", "method": {"name": "r²SCAN, with Löwdin's projections of the states", "program": "our DFT code", "known_error": "In our tests on 61 crystals, our DFT code and VASP agreed within 0.05 eV on a centre and 1 point on a share nine times in ten, but another choice of orbitals often changes a share by 10 to 60% of itself, and typically moves a centre by 0.1 eV, or by 0.3 for an early metal's d and 0.7 for a metal's p."}, "notes": ["Our DFT code projects the states on free atoms' orbitals, made orthogonal by Löwdin's method, and our own script averages over energy, so counts and shares are approximate.", "A shell's centre is the mean energy of the middle 80% of its filled states, over all its element's atoms, and its marks are the means around their 10% and 90% points. Its count includes its share of the bonds, so a formally empty shell has one too.", "Energies are from the Fermi level, and states are counted down to −12 eV, or −17 for Ti 3d and V 3d. A shell may have gaps between its marks, so its centre is a mean and needn't be a level. Weight in a distant band can pull a mark far out, and the centre too.", "Densities of states are of both spins, and are converged to about 5%, except beside narrow peaks and in dips. Those at the Fermi level are averaged over about 0.1 eV, so beside a steep edge they take in its tail.", "The rest of the states lies in shells that aren't named, such as most elements' outer s, or in no orbital, as between the atoms. Most metals' empty p shells aren't projected on, so their neighbours' counts and shares take in part of that weight.", "The remaining notes are on the crystal's structure and ground state.", "r²SCAN can give a metal moments that are too large, or that the real one lacks, and can choose the wrong order."], "values": {"filled_shells": {"Ti 3d": {"electrons_per_atom": 3.0, "centre_eV": -1.67, "lower_mark_eV": -4.5, "upper_mark_eV": -0.4}, "V 3d": {"electrons_per_atom": 3.9, "centre_eV": -1.51, "lower_mark_eV": -4.1, "upper_mark_eV": -0.4}, "Pd 4d": {"electrons_per_atom": 9.1, "centre_eV": -4.35, "lower_mark_eV": -5.0, "upper_mark_eV": -2.8}}, "states_at_the_fermi_level_per_eV_per_atom": 0.97, "mean_states_per_eV_per_atom_in_ranges_from_the_fermi_level": {"−1.5 to 0 eV": 1.42, "−0.3 to 0 eV": 0.89, "0 to 0.3 eV": 0.94, "0 to 1.5 eV": 1.01}, "shares_at_the_fermi_level_percent": {"V 3d": 73, "Ti 3d": 10, "Pd 4d": 8, "the rest": 9}, "states_at_the_fermi_level_per_eV_per_atom_of_its_element": {"Ti 3d": 0.76, "V 3d": 1.12, "Pd 4d": 0.33}}, "structure": {"cell": {"a": 4.833, "c": 4.85}, "sites": [["Ti", "1a", 0, 0, 0], ["V", "1d", 0, 0, 0.5], ["V", "4k", 0.2496, 0.5, 0.2557], ["Pd", "2g", 0, 0.5, 0.7528]], "relaxed_in": "r²SCAN", "starting_structure": "a calculated one from the Open Quantum Materials Database"}, "ground_state": {"method": "r²SCAN", "program": "our DFT code", "energy_above_hull_meV_per_atom": 59, "magnetic_order": "antiferromagnetic"}, "notes_on_the_results": {"notes": ["Within 1.5 eV of the Fermi level the density of states, per eV and atom and averaged over about 0.1 eV, is highest (2.20) at −1.35 eV. It stays above half of that from −1.68 to −0.63 eV, which reaches beyond those 1.5 eV. Within 1.5 eV of the Fermi level it is lowest (0.63) at +1.30 eV."]}, "run_times": {"this_property": ["Our DFT code, r²SCAN single point with density of states (8 atoms, 8×8×8 k-mesh, 14×14×14 k-mesh for the density of states, spin-polarised): 2.9 min on 16 vCPUs (AMD EPYC)."]}}